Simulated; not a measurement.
{"formula": "ZnGeAs2", "space_group": "I-42d", "property": "point defect", "of": {"defect": "Al on Zn's site"}, "method": {"name": "r²SCAN supercell at one k-point, searched from several starting structures in PBEsol, corrected for its size, and set against HSE06's band edges", "program": "VASP 6.6.1, with our DFT code for the band edges and the permittivity, and pydefect 0.10.1 for the correction", "known_error": "Twenty donors' levels were 0.15 eV from measured ones on average, but the seven deeper than 0.1 eV were 0.4 off and the worst 1.4; formation energies were 0.5 eV off for Schottky and Frenkel pairs, nearly all in halides, and a like calculation of neutral oxygen vacancies was 0.8 eV off."}, "notes": ["Charges from +1 to −1 were calculated, in a supercell of 48 atoms whose images lie 10.6 Å apart. There, at one k-point, VASP relaxed eight defect structures with PBEsol, and then, with r²SCAN, the best at each charge that the defect held. A relaxation stops, often at its first step in the second functional, once it is predicted to gain under 4 meV more in the first or 8 meV in the second, and that gain is counted. One that runs out of steps may have up to 50 meV left. The size correction (after Kumagai and Oba) uses a static permittivity of 15.0 to 15.5 by axis.", "A DX centre isn't ruled out, since the search has missed that deep state of charge −1 in other such donors. Only the nearest neighbours are listed, so longer bonds may be left out."], "caution": "Some of these results are doubtful; see the notes after them.", "structure": {"cell": {"a": 5.672, "c": 11.203}, "sites": [["Zn", "4a", 0, 0, 0], ["Ge", "4b", 0, 0, 0.5], ["As", "8d", 0.2509, 0.25, 0.125]], "relaxed_in": "r²SCAN", "starting_structure": "a measured one from the Crystallography Open Database"}, "values": {"host_band_gap_eV": 1.03, "stable_charges": [1, 0], "further_charges_may_be_stable": true, "transition_levels": [{"charges": "+1/0", "above_valence_band_eV": 1.03, "below_conduction_band_eV": 0.0, "kind": "shallow donor"}], "formation_energy_with_fermi_level_at_valence_band_top_eV": {"+1": -0.14, "0": 0.9}, "formation_energy_with_fermi_level_in_mid_gap_eV": 0.38, "growth_for_these_energies": {"favours_the_defect": "most", "chemical_potentials_from_elements_at_0_K_eV": {"Al": -1.18, "Zn": -0.72}, "in_equilibrium_with": ["solid AlAs from the Materials Project", "solid GeAs from the Materials Project"]}}, "ground_state": {"method": "r²SCAN", "program": "our DFT code", "energy_above_hull_meV_per_atom": 0, "magnetic_order": "none"}, "notes_on_the_results": {"notes": ["Aligned by the mean electrostatic potential, HSE06's valence-band top lies 0.18 eV below r²SCAN's, and its conduction-band bottom 0.24 eV above r²SCAN's, whose gap is 0.61 eV with the supercell's settings. Unless it is said below, a deep level stays put while those edges move, so its depth changes by that edge's shift.", "The level (+1/0) is shallow: no deeper state of its electron was found by a search that began in PBEsol, and a hydrogen-like model with a calculated band mass of 0.07 free-electron masses binds it by under 0.01 eV.", "At a charge of +1, it has 4 As at 2.47 Å, where Zn had 4 As at 2.45 Å.", "These numbers aren't settled, and are only for information. With the Fermi level at the valence-band top, the formation energy came out at 3.26 eV at a charge of −1.", "With the Fermi level less than 0.14 eV above the valence-band top its energy is below zero, so it would form until it had pushed the Fermi level back.", "The remaining notes are on the crystal's structure and ground state.", "Only estimates put some other structures of this formula higher, so one may still be lower. They rest partly on a stored DFT result in our DFT code's r²SCAN+rVV10, shifted by a fit to the scale of our DFT code's r²SCAN, and partly on a structure that a learned potential relaxed, and DFT didn't.", "At its size, the gap in r²SCAN is typically 20 to 40% too narrow, by our tests, and can be under half the real one."]}, "run_times": {"this_property": ["Our DFT code, r²SCAN single point (8 atoms, 75 k-points): 9 s on 4 vCPUs (AMD EPYC).", "Our DFT code, HSE06 single point with band energies (8 atoms, 75 k-points, bands at 2 k-points): 41 s on 16 vCPUs (AMD EPYC).", "Our DFT code, r²SCAN single point with band energies (8 atoms, 5×5×5 k-mesh, bands at 4 k-points): 22 s on 4 vCPUs (AMD EPYC).", "Our DFT code, r²SCAN DFPT Γ-point phonons, permittivity and Born charges with their ground state (8 atoms, 200 k-points, 4,320-point k-mesh for the field's response in a reduced basis): 29 min on 32 vCPUs (Intel Xeon).", "pydefect, finite-size charge corrections, 10 runs: 2 to 3 s each on 4 vCPUs (AMD EPYC), summing to 23 s.", "Its runs, timed or not, include those on the perfect crystal, and any on an element, but not those behind its hull of competing phases."]}}